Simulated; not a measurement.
{"formula": "C18H18CoN4O6", "space_group": "P-1", "property": "refractive index and optical absorption", "method": {"name": "r²SCAN+rVV10 by independent particles, moved to HSE06's gap, without excitons, local fields, phonons or spin–orbit coupling", "program": "dft", "known_error": "We have no test on magnets, and in our tests on 54 other crystals with direct gaps over 1.2 eV, it missed the refractive index measured below the gap by 3% on average."}, "notes": ["The onsets share the error of HSE06's gap. In our tests on 44 magnetic insulators of 3d metals, HSE06 missed the measured gap, mostly an edge of absorption, by 0.7 eV on average, and was usually too wide.", "Coordinates of k are in the reciprocal axes of the conventional cell.", "The remaining notes are on the crystal's structure and ground state.", "Without a U, the gap in r²SCAN+rVV10 of a compound with moments on an open d shell can be several times too narrow.", "r²SCAN+rVV10 can choose the wrong magnetic order, or give one to a crystal that really has none."], "caution": "Some of these results are doubtful; see the notes after them.", "structure": {"cell": {"a": 6.924, "b": 8.491, "c": 8.762, "alpha": 100.28, "beta": 114.08, "gamma": 102.63}, "sites": [["N", "2i", 0.1316, 0.9855, 0.2565], ["N", "2i", 0.2677, 0.0646, 0.5462], ["H", "2i", 0.073, 0.6468, 0.0837], ["H", "2i", 0.1727, 0.4465, 0.2542], ["H", "2i", 0.1775, 0.2336, 0.3963], ["H", "2i", 0.2839, 0.9818, 0.9103], ["H", "2i", 0.3189, 0.1364, 0.6712], ["H", "2i", 0.3195, 0.8428, 1.0048], ["H", "2i", 0.3297, 0.5375, 0.5772], ["H", "2i", 0.3889, 0.8287, 0.7381], ["H", "2i", 0.405, 0.5452, 0.1263], ["Co", "1a", 0, 0, 0], ["C", "2i", 0.1399, 0.6853, 0.2249], ["C", "2i", 0.1712, 0.8492, 0.3156], ["C", "2i", 0.1908, 0.1096, 0.3979], ["C", "2i", 0.1959, 0.5747, 0.3218], ["C", "2i", 0.2579, 0.8981, 0.4992], ["C", "2i", 0.2842, 0.6261, 0.5049], ["C", "2i", 0.3176, 0.7888, 0.597], ["C", "2i", 0.3515, 0.2809, 1.0027], ["C", "2i", 0.4417, 0.4658, 0.0373], ["O", "2i", 0.2035, 0.8824, 0.9305], ["O", "2i", 0.233, 0.2349, 0.0743], ["O", "2i", 0.3966, 0.1801, 0.9057]], "relaxed_in": "r²SCAN+rVV10", "starting_structure": "a measured one from the Crystallography Open Database"}, "values": {"refractive_index_at_long_wavelengths": 1.73, "electronic_permittivity": 3.0, "refractive_index_at_589_nm": 1.77, "refractive_index_at_589_nm_by_polarisation": {"nearly perpendicular to the bc plane": 1.59, "at 20° from c": 1.8, "at 10° from b": 1.91}, "birefringence_at_long_wavelengths": 0.289, "birefringence_at_589_nm": 0.315, "abbe_number": 24, "onset_of_direct_absorption_at_1_per_μm_eV": 3.26, "onset_above_band_gap_eV": 0.09, "onset_of_direct_absorption_at_10_per_μm_eV": 5.03, "direct_absorption_at_589_nm_per_μm": 0, "efficiency_of_an_ideal_solar_cell_0.5_μm_thick_by_direct_absorption_percent": 2.0}, "ground_state": {"method": "r²SCAN+rVV10", "program": "dft", "energy_above_hull_meV_per_atom": 161, "magnetic_order": "ferromagnetic", "kind_of_order_is_decided_in_this_method": false}, "notes_on_the_results": {"notes": ["Every transition is moved up by 1.81 eV, which makes the least direct gap 3.17 eV, as in HSE06. That is also its band gap.", "The transition across r²SCAN+rVV10's least direct gap, at the zone-boundary point k = (0.5, −0.5, 0), is forbidden or nearly so: its Kane energy 2|p|²/m is under 0.01 eV. The first transition at that point whose mean Kane energy is 1 eV or more lies 2.72 eV higher.", "Some polarisation reaches 1 per μm at 3.23 eV, and each has done so by 4.42 eV. But they don't all reach it at once until 4.68 eV.", "Up to 10 eV, the mean ε₂, smoothed, has peaks of 0.48 at 3.4 eV, 0.67 at 5.1 eV, 7.4 at 6.3 eV and 3.8 at 7.4 eV.", "Sunlight (AM1.5G) offers 1.1 mA/cm² above the band gap of 3.17 eV, of which a film 500 nm thick on a mirror, with no reflection at its front, absorbs 0.8. With only the radiative loss of a perfect absorber with that gap, a film's efficiency would be 2.0%. That is as uncertain as the absorption near the edge.", "The shift exceeds the gap that it corrects, so the strength of the absorption near the edge is uncertain. Where that absorption is strong, the index is uncertain too, even at long wavelengths. In a magnet one shift for all transitions is crude, and those within an ion's own shell, which colour many such crystals, are missing. Local fields would lower the index and the absorption most for light polarised perpendicular to its chains.", "The remaining notes are on the crystal's structure and ground state.", "The magnetic order is undecided, since the lowest states are too close to rank with confidence."]}, "run_times": {"this_property": ["HSE06 single point with band energies (47 atoms, 3×3×3 k-mesh, bands at 7 k-points, spin-polarised): 92 s on 32 vCPUs (AMD EPYC).", "r²SCAN+rVV10 single point with independent-particle optics, 2 runs (47 atoms, 96 k-points, spin-polarised): 2.0 min (1 k-point for the optics, 61 empty bands) and 29 min (115 empty bands) on 16 vCPUs (AMD EPYC).", "Together these used 9.2 vCPU-hours."]}}